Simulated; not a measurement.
{"material": "amorphous Sb₃₇Ge₆Te₅₇", "nominal_atomic_percent": {"Ge": 6.0, "Sb": 37.0, "Te": 57.0}, "how_its_cells_were_made": "A learned potential (a NEP) cooled 6 melts of about 100 atoms (starting temperature 1200 K) at 2.1 to 6.3 K/ps, under 0.3 GPa, and another, PET-MAD, annealed them. VASP, in r²SCAN+rVV10 without spin, then relaxed each glass's atoms and volume at 0 K. The melts were cooled under a load, which was chosen to bring six trial glasses near their measured densities. So fast a quench leaves more disorder than a real glass has, and the composition may really crystallise or unmix.", "remarks": ["Some of these results are doubtful; see the notes after them."], "cell": "Number 4 of 5. One cell's values scatter about the glass's.", "atoms_in_the_cell": {"Ge": 6, "Sb": 36, "Te": 56}, "structure": {"method": "A learned potential's quench, last relaxed in r²SCAN+rVV10 by our DFT code.", "cubic_cell_side_angstrom": 15.07, "positions_angstrom": {"Ge": [[7.12, 14.19, 10.36], [0.96, 5.21, 1.31], [13.01, 0.37, 8.8], [5.94, 14.86, 1.5], [6.26, 12.61, 12.77], [14.68, 14.55, 14.92]], "Sb": [[6.82, 12.42, 7.5], [9.49, 2.5, 10.89], [7.25, 13.86, 5.03], [0.68, 8.96, 1.33], [9.6, 7.25, 8.75], [3.31, 0.55, 4.04], [13.12, 6.15, 13.67], [14.21, 1.61, 5.27], [12.2, 6.23, 2.55], [9.53, 14.31, 14.21], [4.51, 10.69, 9.69], [9.37, 7.87, 14.67], [9.97, 10.83, 5.79], [11.93, 0.91, 11.37], [14.99, 4.48, 9.1], [3.57, 5.66, 12.09], [10.87, 13.72, 3.03], [11.42, 9.49, 8.66], [7.34, 7.38, 11.06], [9.23, 6.52, 5.96], [5.53, 6.81, 6.48], [13.03, 12.3, 11.48], [6.54, 4.52, 13.9], [14.68, 13.32, 2.94], [4.93, 13.28, 3.41], [1.84, 8.13, 7.7], [2.97, 13.92, 7.95], [10.73, 4.06, 6.47], [13.28, 7.62, 7.52], [0.74, 2.91, 12.98], [2.92, 12.27, 1.31], [9.66, 10.48, 13.35], [4.88, 10.09, 1.2], [6.95, 3.17, 4.92], [5.55, 9.82, 4.05], [2.6, 12.77, 12.27]], "Te": [[15.0, 7.39, 9.89], [13.08, 4.47, 5.01], [9.95, 6.61, 12.23], [9.43, 5.18, 1.79], [0.73, 11.9, 14.38], [11.44, 1.4, 14.52], [6.18, 7.38, 13.74], [6.0, 4.38, 11.11], [8.15, 10.2, 11.02], [0.29, 1.45, 8.31], [4.3, 4.44, 7.33], [11.57, 12.71, 0.51], [4.39, 14.69, 10.28], [4.43, 10.58, 12.72], [1.29, 3.08, 3.09], [0.73, 14.1, 5.39], [7.68, 11.84, 14.89], [1.75, 11.33, 9.9], [4.65, 7.87, 9.38], [11.46, 5.12, 9.15], [12.39, 9.55, 11.31], [8.47, 11.62, 3.49], [7.55, 0.99, 12.34], [11.84, 0.54, 6.43], [1.57, 5.39, 6.7], [4.77, 0.65, 6.51], [3.97, 11.52, 6.75], [7.36, 4.04, 7.64], [5.12, 2.15, 2.26], [5.77, 5.55, 3.74], [10.1, 3.68, 13.49], [9.67, 13.26, 7.89], [8.44, 0.53, 1.47], [14.9, 9.68, 6.41], [7.3, 7.78, 3.0], [4.7, 14.38, 14.27], [12.65, 11.66, 4.01], [13.6, 12.84, 8.8], [11.19, 8.31, 4.91], [3.43, 8.04, 4.97], [13.48, 4.26, 0.76], [7.64, 9.73, 7.03], [13.44, 3.71, 11.64], [12.98, 0.75, 2.78], [8.33, 0.65, 8.25], [10.41, 13.42, 11.32], [3.24, 7.85, 0.95], [0.47, 0.18, 12.42], [0.65, 7.06, 13.6], [0.05, 6.97, 3.25], [3.78, 3.93, 14.36], [1.49, 10.86, 3.39], [2.26, 3.57, 10.55], [9.58, 3.17, 3.71], [1.64, 1.19, 1.03], [12.13, 8.35, 0.46]]}}, "density": {"method": "The volume that VASP's r²SCAN+rVV10 gave after the learned potential's quench.", "known_error": "It was about 4% under the measured density in 32 chalcogenide glasses and films.", "g_per_cm3": 5.8}, "thermal_conductivity": {"method": "Calculated by the harmonic theory of Allen and Feldman, in r²SCAN+rVV10 without spin, by our plane-wave PAW DFT code. That relaxed the cell's atoms again at its volume, to 0.003 eV/Å, and found its force constants by perturbation theory, at 300 eV and Γ. They were interpolated to 4×4×4 wavevectors. The long-ranged forces of the Born charges are left out in this cell, where the filled and empty levels at that k-point, which may be a defect's, lie within 0.5 eV, and the levels there are smeared by 0.05 eV. A mode's diffusivity sums its couplings to the others by the heat flux, and we gave that sum's delta function a Gaussian's standard deviation of 0.27 meV, which is four spacings of the lower half of the modes. The modes have Bose–Einstein statistics, and the structure is frozen at every temperature. Anharmonicity, the long free paths of sound waves, any electrons' heat and a film's interfaces are left out.", "known_error": "It usually reads low, and it failed its check on changes. For about 35 chalcogenide glasses and films at room temperature, it gave a median of about 0.75 of the measured value, and 0.6 to 1.15 for eight in ten. Most bulk selenides read about 0.7, as did Ge₂Sb₂Te₅, the best-measured film, while one laboratory's films and two Te-rich glasses mostly read high. It followed the changes among bulk Ge–Ga–Se glasses, but among like tellurides it did worse than assuming none. Other temperatures are unchecked, and many such glasses soften or crystallise below 600 K.", "cautions": ["Some of these results are doubtful; see the notes after them."], "at_300_k_w_per_m_k": 0.155, "along_x_y_and_z_at_300_k_w_per_m_k": [0.173, 0.143, 0.149], "by_temperature_w_per_m_k": {"100 K": 0.146, "150 K": 0.151, "200 K": 0.153, "250 K": 0.154, "300 K": 0.155, "400 K": 0.155, "500 K": 0.156, "600 K": 0.156}, "notes_on_the_results": {"cautions": ["In this cell, some interpolated modes away from Γ are imaginary, and are left out."]}}, "notes_on_the_results": {"remarks": ["5 of the 6 melts showed Bragg peaks at first, and ended amorphous only when cooled again, faster.", "1 of the 6 melts ended with crystallites or stacked layers, and is left out."]}, "run_times": ["r²SCAN+rVV10 relaxation, perturbation theory and Allen–Feldman sums in our DFT code (98 atoms): 3,079 s on 16 vCPUs (AMD EPYC)."]}